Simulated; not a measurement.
{"formula": "K4Pa3PuTe8", "space_group": "R-3m", "property": "relaxed structure and formation energy", "method": {"name": "r²SCAN+rVV10", "program": "dft", "known_error": "On compounds of Pa to Cm in our tests, with or without rVV10, it missed over 50 measured formation enthalpies by 0.07 to 0.08 eV per atom and 147 volumes by 2.2% on average."}, "notes": ["A learned potential took the relaxation's first steps, and DFT finished it. No distortion of lower symmetry was looked for, except any that an order of spins or orbitals brings, so the crystal may be unstable against one.", "The values with spin–orbit coupling rest on a further run, with no atom moved and the spins started along c. All the others leave it out. With Pa to Cm we haven't tested the coupling's effect on the formation energy against measurement, and it can differ much between functionals and between programs.", "The hull is built from a list of measured and predicted phases of these elements, in the same method. Most of those were relaxed by a learned potential and then loosely by DFT, which in a few left the potential's cell as it was.", "In our tests the cohesive energies of Th to Cm missed by up to 1 eV per atom.", "The density takes Pu's mass number as 244.", "The states at the Fermi level are averaged over about 0.1 eV.", "A label such as K1 counts that element's sites, in the structure's order.", "The formation energy is relative to bcc K, tetragonal Pa, distorted δ-Pu (not its usual form, antiferromagnetic in r²SCAN+rVV10, unlike the real metal) and trigonal Te.", "Our list of phases has no other structure of this formula, so none was compared.", "Few compounds of Pa have been made, so a missing competing phase is likelier than usual.", "A partly filled 5f shell has several states in r²SCAN, and a calculation can end in one that is up to 0.1 eV per atom above the lowest, with another gap and another ranking of the magnetic orders. In our tests, r²SCAN's volumes for metals with moments on uranium, plutonium or americium ran from 6% too small to 15% too large.", "The moments on protactinium and plutonium are the spins alone, without the orbital moment, which opposes the spin and is usually as large or larger. The real moments on protactinium and plutonium, and their order, may be quite different, and in many such metals they vanish. With five 5f electrons plutonium's real moment is about 1 μB at most, and with six it is zero, so a larger spin here doesn't mean a larger real moment.", "Protactinium and plutonium have no stable isotopes, so this crystal is radioactive.", "DFT can miss strong correlation in the 5f bands of protactinium and plutonium, so the real states at the Fermi level may be quite different.", "r²SCAN+rVV10 can give a metal moments that are too large, or that the real one lacks, and can choose the wrong order."], "caution": "Some of these results are doubtful; see the notes after them.", "structure": {"cell": {"a": 8.957, "c": 24.712}, "sites": [["K", "3a", 0, 0, 0], ["K", "9e", 0.5, 0, 0], ["Pa", "9d", 0.5, 0, 0.5], ["Pu", "3b", 0, 0, 0.5], ["Te", "6c", 0, 0, 0.2394], ["Te", "18h", 0.165, 0.835, 0.0937]], "relaxed_in": "r²SCAN+rVV10", "before_relaxation": {"source": "a calculated one from the Alexandria database", "space_group": "R-3m", "cell": {"a": 8.916, "c": 25.233}, "sites": [["K", "3a", 0, 0, 0], ["K", "9e", 0.5, 0, 0], ["Pa", "9d", 0.5, 0, 0.5], ["Pu", "3b", 0, 0, 0.5], ["Te", "6c", 0, 0, 0.2383], ["Te", "18h", 0.1645, 0.8355, 0.0953]]}}, "values": {"formation_energy_eV_per_atom": -1.238, "energy_above_hull_meV_per_atom": 5, "cohesive_energy_eV_per_atom": 4.24, "band_gap_eV": 0.0, "states_at_fermi_level_per_eV_per_atom": 0.5, "unenhanced_sommerfeld_coefficient_mJ_per_K2_per_mol_of_atoms": 1.18, "density_g_per_cm3": 6.13, "volume_Å3_per_atom": 35.77, "magnetic_order": "ferromagnetic", "kind_of_order_is_decided_in_this_method": false, "net_moment_μB_per_formula_unit": 11.0, "formation_energy_with_spin_orbit_eV_per_atom": -1.218, "band_gap_with_spin_orbit_eV": 0.0, "states_at_fermi_level_with_spin_orbit_per_eV_per_atom": 0.52, "dimensions_of_bonding": 3, "is_polar": false, "nearest_neighbours_Å": {"Pa–Te": 3.14, "Pu–Te": 3.17, "K–Te": 3.45}, "neighbours": {"K1": "6 Te at 3.45 Å [KTe₆ octahedron, angles 80 to 100°]", "K2": "6 Te (2 at 3.47 and 4 at 3.48 Å) [KTe₆ octahedron, angles 80 to 100°]", "Pa": "6 Te (4 at 3.14 and 2 at 3.15 Å) [PaTe₆ octahedron]", "Pu": "6 Te at 3.17 Å [PuTe₆ octahedron]", "Te1": "3 Pa at 3.15 Å and 3 K at 3.47 Å", "Te2": "2 Pa at 3.14 Å, 1 Pu at 3.17 Å and 3 K (1 at 3.45 and 2 at 3.48 Å)"}, "lowest_mixture_of_other_formulas": [{"formula": "K2PaTe3", "space_group": "C2/m", "share_of_atoms": 0.75, "formation_energy_eV_per_atom": -1.274, "structure_is_by_analogy": true}, {"formula": "Pu3Te4", "space_group": "I-43d", "share_of_atoms": 0.146, "formation_energy_eV_per_atom": -1.486, "structure_is_by_analogy": true}, {"formula": "Pa7Te12", "space_group": "P-6", "share_of_atoms": 0.057, "formation_energy_eV_per_atom": -1.039, "structure_is_by_analogy": true}, {"formula": "Pa7Te", "space_group": "Fm-3m", "share_of_atoms": 0.048, "formation_energy_eV_per_atom": -0.245, "structure_is_from": "Alexandria"}], "energy_above_that_mixture_meV_per_atom": 5}, "notes_on_the_results": {"notes": ["Through its 6 Te, Pa shares edges with 4 Pa and 2 Pu. Through its 6 Te, Pu shares edges with 6 Pa. That count leaves out K.", "The magnetic order is undecided, since the lowest states are too close to rank with confidence."]}, "run_times": {"relaxation_and_ground_state": ["The learned potential PET-OMat, first guess at the structure, which DFT may not use (16 atoms): 7 s on 4 vCPUs (AMD EPYC).", "r²SCAN+rVV10 single point (16 atoms, 25 k-points, spin-polarised): 3.9 min on 4 vCPUs (Intel Xeon).", "r²SCAN+rVV10 single point, 25 runs (spin-polarised): from 28 s (16 atoms, 50 k-points, light settings) to 52 min (32 atoms, 192 k-points) on 16 vCPUs, summing to 3.8 h.", "r²SCAN+rVV10 single point, 2 runs (32 atoms, spin-polarised, light settings): 28 min (42 k-points) and 57 min (54 k-points) on 32 vCPUs (Intel Xeon).", "r²SCAN+rVV10 relaxation, 8 runs (spin-polarised): from 3.3 min (16 atoms, 432 k-points, 2 steps) to 37 min (32 atoms, 242 k-points, 2 steps) on 16 vCPUs, summing to 2.3 h.", "r²SCAN+rVV10 relaxation (64 atoms, 128 k-points, spin-polarised, 4 steps): 60 min on 32 vCPUs (Intel Xeon).", "r²SCAN+rVV10 single point, with its SCF unconverged, 2 runs (32 atoms, spin-polarised, light settings): 15 min (42 k-points) and 28 min (54 k-points) on 16 vCPUs (Intel Xeon).", "r²SCAN+rVV10 single point with band energies, 2 runs (16 atoms, 384 k-points, spin-polarised): 15 min (bands at 114 k-points) and 17 min (bands at 5 k-points) on 16 vCPUs (Intel Xeon).", "r²SCAN+rVV10 single point with density of states (16 atoms, 36 k-points, 288-point k-mesh for the density of states, spin-polarised): 2.6 min on 16 vCPUs (Intel Xeon).", "r²SCAN+rVV10+SOC single point with density of states (16 atoms, 36 k-points, 288-point k-mesh for the density of states): 21 min on 16 vCPUs (Intel Xeon).", "Together these used 202 vCPU-hours."]}}